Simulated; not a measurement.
{"formula": "Mg30NiCoO32", "space_group": "P4/mmm", "property": "electric field gradients and quadrupole couplings", "method": {"name": "r²SCAN+U (U = 2.4 eV on Ni and 2.3 eV on Co)", "program": "our DFT code", "known_error": "In our tests on 74 crystals, none a known magnet or with a U, 83 quadrupole couplings lay typically 10% from the measured ones, but small ones can be far off, and in four salts with nearly degenerate d orbitals Fe's Mössbauer splittings were mostly 1.6 to 3 times too large."}, "notes": ["The gradients are for atoms at rest. Vzz is the tensor's principal value of largest size. A coupling is the size of eQVzz/h, for the isotope's tabulated quadrupole moment Q (Stone, IAEA, INDC(NDS)-0833, 2021). A site's number counts its element's sites in the structure's order.", "The gradient at Ni is less sure than the known error says. In our repeats of gradients over 0.3 × 10²¹ V/m² that passed our other checks, our DFT code's and VASP's sizes differed by over a quarter at 17 of 48 sites of Ni and 12 of 44 of Ir, against 4% of all others.", "The remaining notes are on the crystal's structure and ground state.", "In our tests on oxides, the gap in r²SCAN with a U missed measured ones by 0.5 eV on average, and was about as often too wide as too narrow.", "r²SCAN+U can choose the wrong magnetic order, or give one to a crystal that really has none."], "caution": "Some of these results are doubtful; see the notes after them.", "values": {"sites": {"Mg1": {"Vzz_1e21_V_per_m2": 0.13, "asymmetry": 0.01, "isotope": "25Mg", "quadrupole_coupling_size_MHz": 0.625, "highest_NQR_line_MHz": 0.187}, "Mg2": {"Vzz_1e21_V_per_m2": -0.144, "asymmetry": 0.06, "isotope": "25Mg", "quadrupole_coupling_size_MHz": 0.693, "highest_NQR_line_MHz": 0.208}, "Mg3": {"Vzz_1e21_V_per_m2": -0.21, "asymmetry": 0.96, "isotope": "25Mg", "quadrupole_coupling_size_MHz": 0.989, "highest_NQR_line_MHz": 0.263}, "Mg4": {"Vzz_1e21_V_per_m2": 0.036, "asymmetry": 0.76, "isotope": "25Mg", "quadrupole_coupling_size_MHz": 0.173, "highest_NQR_line_MHz": 0.048}, "Mg5": {"Vzz_1e21_V_per_m2": 0.057, "asymmetry": 0.07, "isotope": "25Mg", "quadrupole_coupling_size_MHz": 0.273, "highest_NQR_line_MHz": 0.082}, "Mg6": {"Vzz_1e21_V_per_m2": 0.136, "asymmetry": 0.62, "isotope": "25Mg", "quadrupole_coupling_size_MHz": 0.655, "highest_NQR_line_MHz": 0.185}, "Mg7": {"Vzz_1e21_V_per_m2": 0.039, "asymmetry": 0.18, "isotope": "25Mg", "quadrupole_coupling_size_MHz": 0.189, "highest_NQR_line_MHz": 0.056}, "Mg8": {"Vzz_1e21_V_per_m2": 0.071, "asymmetry": 0.08, "isotope": "25Mg", "quadrupole_coupling_size_MHz": 0.342, "highest_NQR_line_MHz": 0.102}, "Ni": {"Vzz_1e21_V_per_m2": 0.106, "asymmetry": 0.0, "isotope": "61Ni", "quadrupole_coupling_size_MHz": 0.417, "highest_NQR_line_MHz": 0.209}, "Co": {"Vzz_1e21_V_per_m2": 10.7, "asymmetry": 0.02, "Vzz_axis": "at 55° to its shortest bond (to O)", "isotope": "59Co", "quadrupole_coupling_size_MHz": 108, "highest_NQR_line_MHz": 23.2}, "O1": {"Vzz_1e21_V_per_m2": 2.42, "asymmetry": 0.0, "isotope": "17O", "quadrupole_coupling_size_MHz": 1.5, "highest_NQR_line_MHz": 0.449}, "O2": {"Vzz_1e21_V_per_m2": 1.71, "asymmetry": 0.32, "isotope": "17O", "quadrupole_coupling_size_MHz": 1.06, "highest_NQR_line_MHz": 0.312}, "O3": {"Vzz_1e21_V_per_m2": 0.048, "asymmetry": 0.61, "isotope": "17O", "quadrupole_coupling_size_MHz": 0.03, "highest_NQR_line_MHz": 0.008}, "O4": {"Vzz_1e21_V_per_m2": 0.036, "asymmetry": 0.22, "isotope": "17O", "quadrupole_coupling_size_MHz": 0.023, "highest_NQR_line_MHz": 0.007}, "O5": {"Vzz_1e21_V_per_m2": 2.45, "asymmetry": 0.01, "isotope": "17O", "quadrupole_coupling_size_MHz": 1.52, "highest_NQR_line_MHz": 0.455}, "O6": {"Vzz_1e21_V_per_m2": -0.042, "asymmetry": 0.86, "isotope": "17O", "quadrupole_coupling_size_MHz": 0.026, "highest_NQR_line_MHz": 0.007}, "O7": {"Vzz_1e21_V_per_m2": 1.75, "asymmetry": 0.31, "isotope": "17O", "quadrupole_coupling_size_MHz": 1.08, "highest_NQR_line_MHz": 0.318}, "O8": {"Vzz_1e21_V_per_m2": 0.061, "asymmetry": 0.95, "isotope": "17O", "quadrupole_coupling_size_MHz": 0.038, "highest_NQR_line_MHz": 0.01}}}, "structure": {"cell": {"a": 8.411, "c": 8.411}, "sites": [["Mg", "1a", 0, 0, 0], ["Mg", "1c", 0.5, 0.5, 0], ["Mg", "2e", 0, 0.5, 0.5], ["Mg", "2f", 0, 0.5, 0], ["Mg", "4j", 0.25, 0.25, 0], ["Mg", "4k", 0.2495, 0.2495, 0.5], ["Mg", "8s", 0.2495, 0, 0.2506], ["Mg", "8t", 0.25, 0.5, 0.2502], ["Ni", "1b", 0, 0, 0.5], ["Co", "1d", 0.5, 0.5, 0.5], ["O", "2g", 0, 0, 0.2488], ["O", "2h", 0.5, 0.5, 0.2471], ["O", "4i", 0, 0.5, 0.25], ["O", "4l", 0.2498, 0, 0], ["O", "4m", 0.251, 0, 0.5], ["O", "4n", 0.2498, 0.5, 0], ["O", "4o", 0.2469, 0.5, 0.5], ["O", "8r", 0.25, 0.25, 0.2504]], "relaxed_in": "r²SCAN+U (U = 2.4 eV on Ni and 2.3 eV on Co)", "starting_structure": "a calculated one from the Materials Project"}, "ground_state": {"method": "r²SCAN+U", "program": "our DFT code", "energy_above_hull_meV_per_atom": 1, "magnetic_order": "ferrimagnetic", "kind_of_order_is_decided_in_this_method": false}, "notes_on_the_results": {"notes": ["By Löwdin's projections, Co's d orbitals hold 7.28 electrons, and dxy + dx²−y² − (dxz + dyz)/2 − dz² is +0.41, with z along the axis of Vzz. These counts move charge from anions to cations, so they compare only between sites with like neighbours, and to about 0.03 electron. A positive imbalance makes Vzz more positive, but uneven p orbitals, which aren't counted, often outweigh it.", "The gradients are those of the magnetic state, whose order, uneven filling of the orbitals or slight distortion can give a site a gradient or an asymmetry that the structure's symmetry forbids. Where it makes a site's atoms differ, the largest is given. Vzz runs from −0.05 to +0.06 at O8. An NQR line leaves out the hyperfine field of that order, which would split it.", "Where the asymmetry is near 1, Vzz's sign and axis say little.", "The remaining notes are on the crystal's structure and ground state.", "The magnetic order is undecided, since the lowest states are too close to rank with confidence.", "The electrons with a U may settle in several states, and this is the lowest that a search found in this cell."]}, "run_times": {"this_property": ["Our DFT code, r²SCAN+U single point with electric field gradients (64 atoms, 96 k-points, spin-polarised): 1.9 min on 16 vCPUs (AMD EPYC).", "Our DFT code, r²SCAN+U single point (64 atoms, 96 k-points, spin-polarised): 2.9 min on 16 vCPUs (Intel Xeon).", "Together these used 77 vCPU-minutes."]}}